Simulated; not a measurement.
{"formula": "Tl2CuPa2S6", "space_group": "C2/m", "property": "effective masses", "method": {"name": "r²SCAN+rVV10 without spin–orbit coupling or phonons, as the bare bands' conductivity masses, averaged over each edge's carriers at 300 K", "program": "The DFT code and BoltzTraP2 26.3.1"}, "notes": ["A carrier's mass is the harmonic mean over directions.", "The distance to the next band is the least at one k-point, among the states within 0.1 eV of the edge.", "The masses are averaged over magnetic domains.", "A density-of-states mass is that of one band with both spins which would hold as many carriers.", "The moments are held in their order, which a real crystal may have lost at 300 K. Another order, even of nearly the same energy, can halve or double a heavy mass.", "Values are capped at 50 mₑ. A heavier mass is only rough, and the interpolation's noise can make it far too light.", "In reality an actinide's 5f bands are much changed by spin–orbit coupling and by correlation, which are left out, so the figures for any edge that is made of them are only a rough guide.", "Coordinates of k are in the reciprocal axes of the conventional cell.", "The remaining notes are on the crystal's structure and ground state.", "Few compounds of Pa have been made, so a missing competing phase is likelier than usual.", "A partly filled 5f shell has several states in r²SCAN, and a calculation can end in one that is up to 0.1 eV per atom above the lowest, with another gap and another ranking of the magnetic orders.", "r²SCAN puts the filled 5f levels of protactinium too high and the empty ones too low, so the real gap may be much wider than r²SCAN's.", "The ground state's two gaps alone don't show whether spin–orbit coupling has inverted the bands.", "With spin–orbit coupling a gap in r²SCAN+rVV10 is usually too narrow, unless the bands are inverted, so it needn't be nearer the real one than the gap without.", "r²SCAN+rVV10 can choose the wrong magnetic order, or give one to a crystal that really has none."], "caution": "Some of these results are doubtful; see the notes after them.", "structure": {"cell": {"a": 6.562, "b": 12.59, "c": 7.664, "beta": 104.52}, "sites": [["Tl", "4g", 0, 0.1445, 0], ["Cu", "2c", 0, 0, 0.5], ["Pa", "4h", 0, 0.3357, 0.5], ["S", "4i", 0.2451, 0, 0.3458], ["S", "8j", 0.2505, 0.1962, 0.7172]], "relaxed_in": "r²SCAN+rVV10", "starting_structure": "a calculated one from the Alexandria database"}, "values": {"electron_mass_mₑ": 5.2, "electron_masses_by_direction_mₑ": {"along b": 3.7, "at 5° from a": 5.0, "at 5° from the normal to the ab plane": 8.6}, "electron_density_of_states_mass_mₑ": 4.2, "effective_density_of_conduction_states_at_300_K_per_cm3": 2.1e+20, "conduction_bottom_at": "zone-boundary point k = (0, 0, 0.5)", "distance_to_the_next_conduction_band_of_its_spin_eV": 0.01, "distance_to_the_conduction_bottom_of_the_other_spin_eV": 0.23, "hole_mass_mₑ": 25, "hole_masses_by_direction_mₑ": {"at 10° from a": 15, "along b": 29, "at 10° from the normal to the ab plane": "over 50"}, "hole_density_of_states_mass_mₑ": 11, "effective_density_of_valence_states_at_300_K_per_cm3": 8.7e+20, "valence_top_at": "zone-boundary point k = (0.5, 0.5, −0.5)", "distance_to_the_next_valence_band_of_its_spin_eV": 1.04, "distance_to_the_valence_top_of_the_other_spin_eV": 1.1}, "ground_state": {"method": "r²SCAN+rVV10", "program": "dft", "energy_above_hull_meV_per_atom": 88, "magnetic_order": "ferromagnetic", "kind_of_order_is_decided_in_this_method": false}, "notes_on_the_results": {"notes": ["Holes, whose edge lies at the zone-boundary point k = (0.5, 0.5, −0.5): 14.7 mₑ at 10° from a, 29.3 along b and 55 at 10° from the normal to the ab plane, with a harmonic mean of 24.9. Their density-of-states mass, that of one band with both spins which would hold as many carriers as all their valleys do, is 10.7 mₑ. At the edge's own wavevector, the next band of its spin lies 1.20 eV lower. Among the states within 0.1 eV of the edge, that vertical distance falls to about 1.04 eV. The other spin's edge lies about 1.10 eV lower.", "HSE06 puts the conduction bottom at zone-boundary point k = (0.5, 0.5, −0.5), so the electrons' masses may differ from these.", "The gap of these bands, 0.34 eV, is well under HSE06's, 0.99, so their edges may be other states than the real ones, or have other shapes.", "The remaining notes are on the crystal's structure and ground state.", "The ground state's moments on protactinium are the spins alone, without the orbital moments that spin–orbit coupling brings. The real moments on protactinium, and their order, may be quite different, or they may vanish.", "The magnetic order is undecided, since an order that lay near or below parallel spins in rougher runs has no final run on this structure.", "A distortion to a lower symmetry strains the crystal by up to 0.8% and shifts atoms by up to 0.05 Å, which is averaged out in the structure that is given."], "on_the_method": {"known_error": "We have no test on magnets or on bands as narrow as its electrons' and holes', whose masses depend strongly on the functional, and whose real carriers often hop as small polarons."}}, "run_times": {"this_property": ["r²SCAN+rVV10 single point with band energies, 4 runs (11 atoms, 144 k-points, spin-polarised): from 29 s (bands at 106 k-points) to 61 s (bands at 320 k-points) on 16 vCPUs (Intel Xeon), summing to 3.1 min.", "BoltzTraP2, band interpolation and Boltzmann transport (11 atoms, 13 bands, 362 irreducible k-points): 8 s on 4 vCPUs (AMD EPYC).", "Together these used 51 vCPU-minutes."]}}